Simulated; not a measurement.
{"title": "The resistivity that Al2Lu's own point defects add", "method": "Plane-wave PAW DFT, at 570 eV with a Fermi–Dirac smearing of 0.1 eV. In a small cell of 96 sites, r²SCAN relaxed each defect from one or more shaken starts with no symmetry, and the lowest end was searched for lower electronic and magnetic states in each functional but LAK, which is run without spin, and only where r²SCAN finds no moment. A moment that gains under 0.01 eV is dropped. That form, and up to two within 0.2 eV of it, were then relaxed with their symmetry held in a large cell of 192 sites at the crystal's own lattice, which chose between them. The resistivity is that of a lone defect in the infinite metal, to all orders in the large cell's self-consistent potential (on 3×3×3 k-points), and is averaged over its equivalent sites and orientations. One at.% is one defect for each 100 of the crystal's atoms. For each self-interstitial (Al and Lu), one further start was the lowest form of our separate search, in which a learned potential proposed forms and DFT relaxed them. Its end was ranked in the large cell too, and is taken if it's lower by about 0.02 eV or more. PBEsol, RPBE and LAK take the same structure, scaled to their own volume of the crystal. It's the cold, dilute limit, with no phonons, clusters or Kondo effect, and with no spin–orbit coupling unless that is named.", "our tests": "In our r²SCAN tests on about ten symmetric defects in six good metals, a denser mesh or a smearing of 0.04 eV changed the resistivity by at most 2%, and a cell of half the size by at most 4% (or 5% for one very weak scatterer). On 28 impurities' places, about twice as many fresh starts of the same kinds found nothing lower by more than about 0.01 eV, but other kinds of start often did. The functionals' spread is no bound on the error.", "lab check": "This method passed its lab check on elemental metals. The main method differed from the measured residual resistivities of 67 solutes and vacancies, in 12 elemental metals, by 30% on average, where our limit for passing is 35%. The 6 vacancies were off by a factor of 1.6 on average (5 too high), and the 12 solutes in cobalt by a factor of 1.6 on average (11 too low). The worst was a magnetic solute, too low by a factor of 4.9 in r²SCAN, but within a quarter in three other functionals. The main method differed from 6 less certain values, among them Ru's only two, by a factor of 2.3 on average. We found no measurement for Rh, Ir or a compound.", "host": {"formula": "Al2Lu", "structure": "C15", "space group": "Fd-3m (227)", "a, b and c in r²SCAN, Å": [7.704, 7.704, 7.704]}, "defects": [{"defect": "Lu as an extra atom that has pushed Al off its site", "the added resistivity in the dilute limit, in µΩ·cm per at.%, as a mean over directions": {"r²SCAN": 51.7, "PBEsol": 52.8, "RPBE": 49.4, "LAK": 50.1}, "the methods' range, as % of their mean": 7, "that resistivity from the small cell, in r²SCAN": {"relaxed": 52.2}, "the relaxed defect, in r²SCAN": {"nearest atoms' distances from it, Å (and those of their sites in the perfect crystal)": ["2 Al at 2.85 (2.77)", "2 Al at 2.86 (2.70)", "1 Al at 2.91 (2.87)", "1 Al at 2.94 (2.58)", "1 Al at 2.98 (0.21)", "2 Lu at 3.12 (3.09)", "2 Lu at 3.34 (3.31)", "1 Lu at 3.38 (2.99)", "1 Lu at 3.41 (3.39)"], "largest move of a host atom, Å": 3.19, "swelling of the crystal at a fixed number of sites, Å³, from the stress": 42.0}, "search": {"starts": 5, "of which ended in this form": 1, "next lowest ends, in r²SCAN": [{"eV higher, in the large cell": 1.35, "nearest atoms": {"Lu": 2, "Al": 4}, "shortest distance, Å": 2.51}, {"eV higher, in the small cell": 1.66, "nearest atoms": {"Lu": 1, "Al": 3}, "shortest distance, Å": 2.36}]}, "doubts": ["Some of these results are doubtful; see the notes after them."], "notes_on_the_results": {"doubts": ["A host atom has moved 3.19 Å from its site, so the method is less reliable for it.", "Its r²SCAN energy of formation is about 0.3 eV lower than in the small cell, and so may not have converged."]}}, {"defect": "Al between the sites", "the added resistivity in the dilute limit, in µΩ·cm per at.%, as a mean over directions": {"r²SCAN": 26.8, "PBEsol": 27.9, "RPBE": 25.6, "LAK": 25.8}, "the methods' range, as % of their mean": 9, "that resistivity from the small cell, in r²SCAN": {"relaxed": 27.7}, "the relaxed defect, in r²SCAN": {"nearest atoms' distances from it, Å (and those of their sites in the perfect crystal)": ["3 Al at 2.44 (2.04)", "1 Lu at 2.47 (1.48)"], "largest move of a host atom, Å": 0.98, "swelling of the crystal at a fixed number of sites, Å³, from the stress": 26.9}, "search": {"starts": 5, "of which ended in this form": 4, "next lowest ends, in r²SCAN": [{"eV higher, in the large cell": 0.25, "nearest atoms": {"Al": 3, "Lu": 2}, "shortest distance, Å": 2.28}]}, "doubts": ["Some of these results are doubtful; see the notes after them."], "notes_on_the_results": {"doubts": ["A host atom has moved 0.98 Å from its site, so the name says only how the defect began, and the method is less reliable for it."]}}, {"defect": "a vacancy on the Lu site", "the added resistivity in the dilute limit, in µΩ·cm per at.%, as a mean over directions": {"r²SCAN": 29.2, "PBEsol": 28.4, "RPBE": 26.9, "LAK": 28.8}, "the methods' range, as % of their mean": 8, "that resistivity from the small cell, in r²SCAN": {"relaxed": 29.0, "with the host's atoms left on their sites": 30.7}, "the relaxed defect, in r²SCAN": {"nearest atoms' distances from the empty site, Å (and those of their sites in the perfect crystal)": ["4 Lu at 3.17 (3.34)", "12 Al at 3.25 (3.19)"], "largest move of a host atom, Å": 0.16, "swelling of the crystal at a fixed number of sites, Å³, from the stress": -3.7}, "search": {"starts": 1}}, {"defect": "a vacancy on the Al site", "the added resistivity in the dilute limit, in µΩ·cm per at.%, as a mean over directions": {"r²SCAN": 24.8, "PBEsol": 24.0, "RPBE": 23.3, "LAK": 24.8}, "the methods' range, as % of their mean": 6, "that resistivity from the small cell, in r²SCAN": {"relaxed": 24.6, "with the host's atoms left on their sites": 25.2}, "the relaxed defect, in r²SCAN": {"nearest atoms' distances from the empty site, Å (and those of their sites in the perfect crystal)": ["6 Al at 2.66 (2.72)", "6 Lu at 3.24 (3.19)"], "largest move of a host atom, Å": 0.07, "swelling of the crystal at a fixed number of sites, Å³, from the stress": -2.7}, "search": {"starts": 1}}, {"defect": "Lu on the Al site", "the added resistivity in the dilute limit, in µΩ·cm per at.%, as a mean over directions": {"r²SCAN": 37.5, "PBEsol": 36.8, "RPBE": 35.1, "LAK": 36.4}, "the methods' range, as % of their mean": 7, "that resistivity from the small cell, in r²SCAN": {"relaxed": 37.6, "with the host's atoms left on their sites": 37.3}, "the relaxed defect, in r²SCAN": {"nearest atoms' distances from it, Å (and those of their sites in the perfect crystal)": ["6 Al at 2.81 (2.72)", "6 Lu at 3.26 (3.19)"], "largest move of a host atom, Å": 0.09, "swelling of the crystal at a fixed number of sites, Å³, from the stress": 17.0}, "search": {"starts": 1}}, {"defect": "Al on the Lu site", "the added resistivity in the dilute limit, in µΩ·cm per at.%, as a mean over directions": {"r²SCAN": 20.4, "PBEsol": 21.7, "RPBE": 20.1, "LAK": 19.8}, "the methods' range, as % of their mean": 9, "that resistivity from the small cell, in r²SCAN": {"relaxed": 21.3, "with the host's atoms left on their sites": 19.5}, "the relaxed defect, in r²SCAN": {"nearest atoms' distances from it, Å (and those of their sites in the perfect crystal)": ["12 Al at 3.22 (3.19)", "4 Lu at 3.22 (3.34)"], "largest move of a host atom, Å": 0.12, "swelling of the crystal at a fixed number of sites, Å³, from the stress": -6.0, "Bader charge, e": -0.04, "host atoms' median Bader charges, e": {"Lu": 1.3, "Al": -0.64}}, "search": {"starts": 1}}], "off its composition": {"about": "The host's chemical potentials are those of dilute vacancies and antisites (and of any self-interstitials that were calculated) at a low temperature. An excess is held by the commonest of them, as long as that has under 2% of its sites at 400 °C. Near that limit, or near a switch, several defects share it. In our tests the given value was then up to 45% off at that limit, and up to severalfold or more at a switch. No second phase is allowed for, so a real compound may not get that far off its composition.", "energies of formation at the exact composition, eV": {"Lu as an extra atom that has pushed Al off its site": {"r²SCAN": 5.07, "PBEsol": 4.66, "RPBE": 4.54}, "Al between the sites": {"r²SCAN": 4.04, "PBEsol": 3.77, "RPBE": 3.67}, "a vacancy on the Lu site": {"r²SCAN": 1.89, "PBEsol": 2.01, "RPBE": 1.7}, "a vacancy on the Al site": {"r²SCAN": 1.71, "PBEsol": 1.62, "RPBE": 1.48}, "Lu on the Al site": {"r²SCAN": 1.76, "PBEsol": 1.53, "RPBE": 1.5}, "Al on the Lu site": {"r²SCAN": 1.71, "PBEsol": 1.53, "RPBE": 1.47}}, "an excess of Al": {"is held by": {"r²SCAN": "Al on the Lu site", "PBEsol": "Al on the Lu site", "RPBE": "Al on the Lu site"}, "added resistivity in the dilute limit, µΩ·cm for each at.% more Al": {"r²SCAN": 20.4, "PBEsol": 21.7, "RPBE": 20.1}}, "the switch for Lu": "As the excess grows another defect takes it over, unless a second phase forms first. In equilibrium at 400 °C, with no vibrations, the fraction of their sites that each has at that switch is about 2e-13 in r²SCAN and 1e-11 in RPBE. In PBEsol there's none while they're dilute.", "an excess of Lu, below the switch": {"is held by": {"r²SCAN": "a vacancy on the Al site", "PBEsol": "Lu on the Al site", "RPBE": "a vacancy on the Al site"}, "added resistivity in the dilute limit, µΩ·cm for each at.% more Lu": {"r²SCAN": 74.4, "PBEsol": 36.8, "RPBE": 69.9}}, "an excess of Lu, above the switch": {"is held by": {"r²SCAN": "Lu on the Al site", "PBEsol": "Lu on the Al site", "RPBE": "Lu on the Al site"}, "added resistivity in the dilute limit, µΩ·cm for each at.% more Lu": {"r²SCAN": 37.5, "PBEsol": 36.8, "RPBE": 35.1}}}, "series": ["The resistivity of compounds for wiring that are off their composition", "The resistivity of self-interstitials in conductors for wiring", "The resistivity of vacancies in conductors for wiring", "The resistivity of antisites in conductors for wiring"], "structures, in r²SCAN": {"crystal": {"primitive vectors, Å": [[0.0, 3.8518, 3.8518], [3.8518, 0.0, 3.8518], [3.8518, 3.8518, 0.0]], "atoms, Å": ["Lu 3.8518 3.8518 3.8518", "Lu 5.7778 5.7778 5.7778", "Al 0.963 0.963 0.963", "Al 2.8889 0.963 2.8889", "Al 2.8889 2.8889 0.963", "Al 0.963 2.8889 2.8889"], "supercell, in primitive vectors": [[-2, 2, -2], [2, -2, -2], [-2, -2, 2]]}, "Lu as an extra atom that has pushed Al off its site": {"place in the crystal, Å": [0.81, 1.066, 1.066], "nearest atoms, from there": ["Lu 0 0 0", "Al 2.15 -0.108 1.871", "Al 2.15 1.871 -0.108", "Al -1.825 -0.182 -2.192", "Al -1.825 -2.192 -0.182", "Al 0.143 -2.056 -2.056", "Al 0.585 2.035 2.035", "Al -1.81 1.677 1.677", "Lu -0.887 2.807 -1.045", "Lu -0.887 -1.045 2.807", "Lu 1.119 0.891 -3.019", "Lu 1.119 -3.019 0.891", "Lu -3.35 0.298 0.298", "Lu 3.045 -1.083 -1.083", "Al -3.78 1.85 -2.165", "Al -3.78 -2.165 1.85", "Al -1.806 1.828 -3.997", "Al -1.806 -3.997 1.828", "Al 2.1 -2.03 3.781", "Al 2.1 3.781 -2.03", "Al -1.629 2.019 4.102", "Al -1.629 4.102 2.019", "Al 4.023 1.85 -2.046", "Al 4.023 -2.046 1.85", "Al 2.074 -3.975 -2.046", "Al 2.074 -2.046 -3.975"]}, "Al between the sites": {"place in the crystal, Å": [4.922, 2.782, 1.07], "nearest atoms, from there": ["Al 0 0 0", "Al -0.286 2.402 -0.286", "Al -2.402 0.286 -0.286", "Al -0.286 0.286 -2.402", "Lu 1.424 -1.424 1.424", "Lu -1.013 -2.697 -1.013", "Lu -1.013 1.013 2.697", "Lu 2.697 1.013 -1.013", "Al 1.789 1.932 1.789", "Al -1.932 -1.789 1.789", "Al 1.789 -1.789 -1.932", "Al -2.147 2.147 -2.147", "Al -0.122 -1.875 3.861", "Al 1.875 0.122 3.861", "Al 1.875 -3.861 -0.122", "Al -0.122 -3.861 1.875", "Al 3.861 -1.875 -0.122", "Al 3.861 0.122 1.875", "Al 1.829 3.963 -0.102", "Al -0.102 3.963 1.829", "Al -3.963 -1.829 -0.102", "Al -3.963 0.102 1.829", "Al -0.102 -1.829 -3.963", "Al 1.829 0.102 -3.963", "Lu -3.045 -0.839 -3.045", "Lu 0.839 3.045 -3.045", "Lu -3.045 3.045 0.839"]}, "a vacancy on the Lu site": {"place in the crystal, Å": [3.852, 3.852, 3.852], "nearest atoms, from there": ["Lu 1.833 -1.833 -1.833", "Lu -1.833 1.833 -1.833", "Lu -1.833 -1.833 1.833", "Lu 1.833 1.833 1.833", "Al -2.929 0.989 0.989", "Al -0.989 0.989 2.929", "Al -0.989 2.929 0.989", "Al 0.989 -2.929 0.989", "Al 2.929 -0.989 0.989", "Al 0.989 -0.989 2.929", "Al 0.989 0.989 -2.929", "Al 2.929 0.989 -0.989", "Al 0.989 2.929 -0.989", "Al -0.989 -2.929 -0.989", "Al -0.989 -0.989 -2.929", "Al -2.929 -0.989 -0.989"]}, "a vacancy on the Al site": {"place in the crystal, Å": [0.963, 0.963, 0.963], "nearest atoms, from there": ["Al 0.021 -1.879 -1.879", "Al -1.879 0.021 -1.879", "Al -1.879 -1.879 0.021", "Al 1.879 -0.021 1.879", "Al 1.879 1.879 -0.021", "Al -0.021 1.879 1.879", "Lu 0.978 0.978 -2.93", "Lu 0.978 -2.93 0.978", "Lu 2.93 -0.978 -0.978", "Lu -2.93 0.978 0.978", "Lu -0.978 2.93 -0.978", "Lu -0.978 -0.978 2.93", "Al 1.925 -1.937 3.849", "Al 1.925 3.849 -1.937", "Al -1.937 1.925 3.849", "Al 1.937 -3.849 -1.925", "Al 1.937 -1.925 -3.849", "Al -1.937 3.849 1.925", "Al -1.925 1.937 -3.849", "Al -3.849 1.937 -1.925", "Al -1.925 -3.849 1.937", "Al -3.849 -1.925 1.937", "Al 3.849 1.925 -1.937", "Al 3.849 -1.937 1.925"]}, "Lu on the Al site": {"place in the crystal, Å": [0.963, 0.963, 0.963], "nearest atoms, from there": ["Lu 0 0 0", "Al -0.018 -1.99 -1.99", "Al -1.99 -0.018 -1.99", "Al -1.99 -1.99 -0.018", "Al 1.99 0.018 1.99", "Al 1.99 1.99 0.018", "Al 0.018 1.99 1.99", "Lu 0.994 0.994 -2.94", "Lu 0.994 -2.94 0.994", "Lu 2.94 -0.994 -0.994", "Lu -2.94 0.994 0.994", "Lu -0.994 2.94 -0.994", "Lu -0.994 -0.994 2.94", "Al 1.95 -1.946 3.879", "Al 1.95 3.879 -1.946", "Al -1.946 1.95 3.879", "Al 1.946 -3.879 -1.95", "Al 1.946 -1.95 -3.879", "Al -1.946 3.879 1.95", "Al -1.95 1.946 -3.879", "Al -3.879 1.946 -1.95", "Al -1.95 -3.879 1.946", "Al -3.879 -1.95 1.946", "Al 3.879 1.95 -1.946", "Al 3.879 -1.946 1.95"]}, "Al on the Lu site": {"place in the crystal, Å": [3.852, 3.852, 3.852], "nearest atoms, from there": ["Al 0 0 0", "Al -2.905 0.98 0.98", "Al -0.98 0.98 2.905", "Al -0.98 2.905 0.98", "Al 0.98 -2.905 0.98", "Al 2.905 -0.98 0.98", "Al 0.98 -0.98 2.905", "Al 0.98 0.98 -2.905", "Al 2.905 0.98 -0.98", "Al 0.98 2.905 -0.98", "Al -0.98 -2.905 -0.98", "Al -0.98 -0.98 -2.905", "Al -2.905 -0.98 -0.98", "Lu 1.86 -1.86 -1.86", "Lu -1.86 1.86 -1.86", "Lu -1.86 -1.86 1.86", "Lu 1.86 1.86 1.86"]}}, "run_times": ["r²SCAN relaxation of the perfect crystal (6 atoms): 14 s on 8 vCPUs (AMD EPYC).", "r²SCAN relaxations from several starts, without symmetry, in the DFT code, 8 runs (95 to 97 atoms): 662 to 2,819 s each on 16 vCPUs (AMD EPYC, Intel Xeon).", "r²SCAN relaxation, in which at least one calculation stopped for want of memory, 3 runs: 289 to 888 s each on 16 vCPUs (AMD EPYC).", "r²SCAN relaxation, 2 runs (193 atoms): 23 to 26 s each on one H200.", "r²SCAN relaxation (193 atoms): 35 s on one H100.", "r²SCAN search for lower electronic states in the DFT code, 6 runs (95 to 97 atoms): 258 to 634 s each on 16 vCPUs (AMD EPYC, Intel Xeon).", "PBEsol stresses of the perfect crystal, for its volume, in the DFT code (6 atoms): 21 s on 8 vCPUs (AMD EPYC).", "PBEsol search for lower electronic states in the DFT code, 6 runs (95 to 97 atoms): 175 to 276 s each on 16 vCPUs (AMD EPYC).", "RPBE stresses of the perfect crystal, for its volume, in the DFT code (6 atoms): 22 s on 8 vCPUs (AMD EPYC).", "RPBE search for lower electronic states in the DFT code, 6 runs (95 to 97 atoms): 166 to 320 s each on 16 vCPUs (AMD EPYC).", "r²SCAN residual resistivity in the DFT code, 16 runs (95 to 193 atoms): 89 to 994 s each on 16 vCPUs (AMD EPYC, Intel Xeon).", "PBEsol residual resistivity in the DFT code, 6 runs (191 to 193 atoms): 238 to 564 s each on 16 vCPUs (AMD EPYC, Intel Xeon).", "RPBE residual resistivity in the DFT code, 6 runs (191 to 193 atoms): 253 to 590 s each on 16 vCPUs (AMD EPYC, Intel Xeon).", "LAK stresses of the perfect crystal, for its volume, in the DFT code (6 atoms): 20 s on 8 vCPUs (Intel Xeon).", "LAK residual resistivity in the DFT code, in which at least one calculation stopped for want of memory, 2 runs: 216 to 298 s each on 16 vCPUs (AMD EPYC, Intel Xeon).", "LAK residual resistivity in the DFT code (193 atoms): 29 s on one H100.", "r²SCAN single point on the perfect supercell in the DFT code, 2 runs (96 to 192 atoms): 21 to 45 s each on 16 vCPUs (AMD EPYC).", "PBEsol single point on the perfect supercell in the DFT code (192 atoms): 30 s on 16 vCPUs (AMD EPYC).", "RPBE single point on the perfect supercell in the DFT code (192 atoms): 34 s on 16 vCPUs (AMD EPYC).", "r²SCAN stresses of the perfect crystal, for its volume, in the DFT code (6 atoms): 19 s on 8 vCPUs (AMD EPYC).", "r²SCAN relaxation, 5 runs (191 to 193 atoms): 179 to 441 s each on 16 vCPUs (AMD EPYC).", "LAK residual resistivity in the DFT code (193 atoms): 33 s on one H200.", "LAK residual resistivity in the DFT code, 4 runs (191 to 192 atoms): 280 to 323 s each on 16 vCPUs (AMD EPYC)."]}